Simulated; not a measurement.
{"material": "Al(001) on Li-ended LiAlO₂(101) (γ-LiAlO₂ structure)", "family": "metal films on oxides and halides", "design": {"metal": "Al(001)", "substrate": "LiAlO2(101):Li"}, "interface": "Al(001) on Li-ended LiAlO₂(101) (γ-LiAlO₂ structure)", "metal_structure": "fcc", "model": "A clean film on a clean face, at 0 K. It is strained to a common cell with at least six of its atoms to a layer, and never to a smaller one or a multiple of that, even where the two lattices match, so it usually meets the face at many different sites. The work of adhesion is the work to part them, or twice the metal's surface energy if that is less. The contact angle follows from it by the Young–Dupré equation.", "method": "r²SCAN+rVV10 with PAW at 450 eV, in the DFT code. The learned potential PET-MAD searched for the face's reconstruction and the film's placing, and DFT relaxed the lowest that it found, with the ceramic's lower half held and the film's outer layers rigid. There is no dipole correction. Each material's crystal and surface energy, and an insulator's band edges, were calculated once beforehand, and aren't among this design's timed runs.", "check_against_measurements": {"summary": "The work of adhesion was compared with published wetting, mostly read at second hand (Harding 1970, Ogino 1973, Li 1992, Gladkikh 2015, and others). Nearly all is of liquid drops, whose works were divided by 0.78, the median ratio of the liquids' measured tensions to the calculated surface energies. On 46 pairs, changes were 0.73 J/m² off, against 0.84 for predicting none, but changes of substrate alone were no better than predicting none, and Fe, Co and Ni on silica came out about 1 J/m² too low. So the least change is supported only for a change of metal. A single contact angle, fitted to all pairs, does better, at 0.60. Pairs that reacted in the laboratory were left out, though some are allowed here, such as Ti on MgO. The angle was not scored, and the height and the barrier are unchecked. Three pairs that were found later, on Y₂O₃ and BaTiO₃, were missed by 0.4 to 0.6 J/m², and leave those figures nearly as they are. Only 16 of the listed crystals were compared, so the rest are unchecked, as are films of Sb, Bi and compounds.", "properties": {"work of adhesion": {"bar": "missed, with an error in a change of 0.73 J/m² where at most 0.45 was allowed, and 73% of signs right where 80% were needed", "least_change_taken_as_resolved": "0.8 J/m²"}}, "failed": {"a work of adhesion's change between two substrates": "an error in a change of 0.68 J/m², against a bar of 0.45 and 0.60 for predicting no change"}}, "warnings": ["This face's ending names its highest atoms, or an ionic crystal's highest cation, which needn't make up its whole outer plane."], "caution": "Some of these results are doubtful; see the notes after them.", "work_of_adhesion_J_per_m2": 0.78, "work_to_part_J_per_m2": 0.78, "work_to_part_before_sides_relax_J_per_m2": 1.81, "work_to_part_by_PET_MAD_J_per_m2": 0.66, "given_back_as_sides_relax_J_per_m2": {"film": 0.45, "ceramic": 0.59}, "contact_angle_degrees": 110, "metal_surface_energy_J_per_m2": 1.2, "ceramic_surface_energy_mean_of_both_faces_J_per_m2": 1.73, "first_layer_above_highest_ceramic_atom_angstrom": 1.6, "first_layer_to_nearest_ceramic_atom": {"Al–O": {"least_angstrom": 1.73, "mean_angstrom": 3.55, "film_atoms": 16, "film_atoms_near_the_least": 3, "near_means_within_angstrom": 0.35}, "Al–Al": {"least_angstrom": 3.18, "mean_angstrom": 4.8, "film_atoms": 16, "film_atoms_near_the_least": 3, "near_means_within_angstrom": 0.35}, "Al–Li": {"least_angstrom": 2.7, "mean_angstrom": 3.21, "film_atoms": 16, "film_atoms_near_the_least": 9, "near_means_within_angstrom": 0.35}}, "in_the_top_angstrom_of_a_cell_of_the_bare_face": "2 Li and 2 O", "area_angstrom2": 124.7, "film_principal_strains": [0.0128, -0.0332], "angle_as_laid_between_film_shortest_in_plane_bond_and_face_shortest_repeat_degrees": 46.3, "k_mesh": [3, 2, 1], "electron_barrier_with_HSE06_edges_eV": 2.68, "ceramic_HSE06_gap_on_its_mesh_eV": 6.59, "barrier_range_over_the_middle_atoms_eV": 0.35, "barrier_definition": "The bulk's HSE06 conduction edge, lined up on the electrostatic potential at the slab's middle atoms, less the slab's r²SCAN+rVV10 Fermi level. The range is the span of those atoms' line-ups. That span is between single sites of a thin, relaxed slab, and isn't the mean's error. In 173 test designs the innermost atoms alone moved the mean by at most about 0.25 eV.", "bulk_HSE06_and_r2SCAN_edges_seconds_on_16_CPUs": 29, "crystals": ["LiAlO₂ is indexed in P41212, with a = 5.143 Å, c = 6.233 Å, as DFT relaxed it. It started from the Crystallography Open Database's entry 4002659, which PET-MAD relaxed first."], "structure_relaxed_by_PET_MAD": {"cell_angstrom": [[-8.081, 0.0, 0.0], [0.0, -15.428, 0.0], [0.0, 0.0, 31.49]], "elements": ["O", "O", "O", "Al", "Al", "Al", "O", "O", "O", "O", "O", "O", "Al", "Al", "Al", "Al", "Al", "Al", "O", "O", "O", "O", "O", "O", "Al", "Al", "Al", "O", "O", "O", "Li", "Li", "Li", "O", "O", "O", "Li", "Li", "Li", "Li", "Li", "Li", "O", "O", "O", "Li", "Li", "Li", "O", "O", "O", "Al", "Al", "Al", "O", "O", "O", "O", "O", "O", "Al", "Al", "Al", "Al", "Al", "Al", "O", "O", "O", "O", "O", "O", "Al", "Al", "Al", "O", "O", "O", "Li", "Li", "Li", "O", "O", "O", "Li", "Li", "Li", "Li", "Li", "Li", "O", "O", "O", "Li", "Li", "Li", "O", "O", "O", "Al", "Al", "Al", "O", "O", "O", "O", "O", "O", "Al", "Al", "Al", "Al", "Al", "Al", "O", "O", "O", "O", "O", "O", "Al", "Al", "Al", "O", "O", "O", "Li", "Li", "Li", "O", "O", "O", "Li", "Li", "Li", "Li", "Li", "Li", "O", "O", "O", "Li", "Li", "Li", "Al", "Al", "Al", "Al", "Al", "Al", "Al", "Al", "Al", "Al", "Al", "Al", "Al", "Al", "Al", "Al", "Al", "Al", "Al", "Al", "Al", "Al", "Al", "Al", "Al", "Al", "Al", "Al", "Al", "Al", "Al", "Al", "Al", "Al", "Al", "Al", "Al", "Al", "Al", "Al", "Al", "Al", "Al", "Al", "Al", "Al", "Al", "Al", "Al", "Al", "Al", "Al", "Al", "Al", "Al", "Al", "Al", "Al", "Al", "Al", "Al", "Al", "Al", "Al"], "positions_angstrom": [[-4.962, -8.987, 5.5], [-4.962, -3.844, 5.5], [-4.962, -14.129, 5.5], [-6.441, -9.545, 6.029], [-6.441, -4.403, 6.029], [-6.441, -14.688, 6.029], [-7.016, -5.974, 5.919], [-7.016, -0.831, 5.919], [-7.016, -11.116, 5.919], [-2.26, -9.389, 6.5], [-2.26, -4.246, 6.5], [-2.26, -14.532, 6.5], [-2.227, -5.906, 6.811], [-2.227, -0.763, 6.811], [-2.227, -11.049, 6.811], [-3.824, -8.58, 6.714], [-3.824, -3.437, 6.714], [-3.824, -13.723, 6.714], [-3.62, -6.849, 6.876], [-3.62, -1.706, 6.876], [-3.62, -11.992, 6.876], [-7.287, -8.594, 7.191], [-7.287, -3.451, 7.191], [-7.287, -13.737, 7.191], [-7.358, -6.844, 7.348], [-7.358, -1.701, 7.348], [-7.358, -11.986, 7.348], [-0.974, -6.59, 7.739], [-0.974, -1.447, 7.739], [-0.974, -11.732, 7.739], [-1.046, -8.687, 7.747], [-1.046, -3.544, 7.747], [-1.046, -13.83, 7.747], [-4.386, -9.198, 8.312], [-4.386, -4.056, 8.312], [-4.386, -14.341, 8.312], [-4.598, -6.108, 8.351], [-4.598, -0.965, 8.351], [-4.598, -11.25, 8.351], [-6.155, -8.644, 8.861], [-6.155, -3.502, 8.861], [-6.155, -13.787, 8.861], [-6.369, -6.605, 8.8], [-6.369, -1.463, 8.8], [-6.369, -11.748, 8.8], [-1.721, -6.755, 9.482], [-1.721, -1.612, 9.482], [-1.721, -11.898, 9.482], [-1.756, -8.794, 9.534], [-1.756, -3.651, 9.534], [-1.756, -13.937, 9.534], [-3.392, -9.374, 9.764], [-3.392, -4.231, 9.764], [-3.392, -14.517, 9.764], [-3.394, -5.992, 9.971], [-3.394, -0.849, 9.971], [-3.394, -11.135, 9.971], [-7.113, -9.42, 10.343], [-7.113, -4.277, 10.343], [-7.113, -14.562, 10.343], [-6.919, -6.032, 10.374], [-6.919, -0.89, 10.374], [-6.919, -11.175, 10.374], [-0.527, -8.615, 10.778], [-0.527, -3.472, 10.778], [-0.527, -13.757, 10.778], [-0.321, -6.861, 10.824], [-0.321, -1.718, 10.824], [-0.321, -12.004, 10.824], [-4.084, -8.567, 11.161], [-4.084, -3.424, 11.161], [-4.084, -13.71, 11.161], [-4.077, -6.813, 11.372], [-4.077, -1.671, 11.372], [-4.077, -11.956, 11.372], [-5.705, -6.22, 11.648], [-5.702, -1.072, 11.646], [-5.701, -11.357, 11.642], [-5.726, -9.324, 11.827], [-5.73, -4.181, 11.799], [-5.734, -14.465, 11.8], [-1.071, -9.167, 12.366], [-1.065, -4.055, 12.361], [-1.081, -14.354, 12.35], [-1.237, -6.12, 12.371], [-1.246, -0.973, 12.356], [-1.246, -11.23, 12.34], [-2.897, -8.676, 12.782], [-2.884, -3.55, 12.772], [-2.898, -13.836, 12.784], [-3.06, -6.639, 12.799], [-3.056, -1.498, 12.799], [-3.046, -11.773, 12.788], [-6.462, -6.771, 13.338], [-6.47, -1.611, 13.328], [-6.49, -11.92, 13.285], [-6.486, -8.786, 13.528], [-6.493, -3.625, 13.466], [-6.522, -13.917, 13.462], [-0.035, -9.361, 13.777], [-0.021, -4.233, 13.772], [-0.05, -14.525, 13.769], [-0.007, -5.986, 14.024], [-0.017, -0.845, 14.035], [-0.043, -11.128, 13.951], [-3.788, -9.421, 14.326], [-3.775, -4.285, 14.311], [-3.816, -14.582, 14.331], [-3.606, -6.058, 14.366], [-3.6, -0.921, 14.368], [-3.607, -11.192, 14.349], [-5.28, -8.624, 14.83], [-5.287, -3.493, 14.757], [-5.327, -13.781, 14.768], [-5.09, -6.865, 14.837], [-5.085, -1.733, 14.826], [-5.093, -12.022, 14.769], [-0.676, -8.545, 15.242], [-0.684, -3.426, 15.221], [-0.741, -13.713, 15.204], [-0.732, -6.764, 15.436], [-0.74, -1.66, 15.427], [-0.769, -11.938, 15.34], [-2.36, -6.194, 15.579], [-2.355, -1.049, 15.588], [-2.369, -11.327, 15.571], [-2.358, -9.376, 15.662], [-2.338, -4.266, 15.644], [-2.417, -14.528, 15.693], [-5.798, -9.293, 16.349], [-5.827, -4.149, 16.261], [-5.946, -14.406, 16.259], [-6.01, -6.015, 16.266], [-5.992, -0.858, 16.239], [-6.064, -11.115, 16.049], [-5.261, -9.248, 18.055], [-4.874, -3.712, 17.666], [-5.534, -13.75, 17.842], [-7.887, -6.222, 16.86], [-7.843, -1.216, 16.851], [-7.832, -11.386, 16.67], [-7.615, -4.12, 16.665], [-7.747, -14.584, 16.618], [-7.633, -9.282, 16.644], [-7.915, -13.793, 19.87], [-7.916, -11.607, 18.389], [-7.945, -16.936, 18.606], [-5.854, -15.738, 19.896], [-3.811, -13.669, 19.96], [-9.968, -11.686, 20.021], [-8.119, -21.619, 18.618], [-6.425, -19.571, 19.845], [-3.901, -17.766, 19.889], [-10.004, -15.689, 19.859], [-7.854, -24.868, 19.872], [-5.998, -22.727, 19.923], [-3.776, -20.946, 19.8], [-9.447, -19.223, 19.651], [-5.799, -27.142, 19.982], [-9.982, -23.089, 19.899], [-9.906, -13.64, 21.939], [-7.898, -11.636, 21.901], [-9.962, -17.476, 21.909], [-7.93, -15.611, 21.898], [-5.915, -13.652, 21.908], [-3.876, -11.629, 21.938], [-9.949, -21.242, 21.887], [-7.978, -19.348, 21.997], [-5.914, -17.506, 21.937], [-3.888, -15.565, 21.935], [-9.964, -25.1, 21.864], [-7.945, -23.129, 21.944], [-5.917, -21.227, 22.042], [-3.885, -19.377, 22.033], [-5.866, -25.078, 21.825], [-3.907, -23.178, 21.812], [-7.93, -13.576, 23.995], [-5.91, -11.647, 23.995], [-7.93, -17.433, 23.995], [-5.91, -15.504, 23.995], [-3.889, -13.576, 23.995], [-9.95, -11.647, 23.995], [-7.93, -21.29, 23.995], [-5.91, -19.361, 23.995], [-3.889, -17.433, 23.995], [-9.95, -15.504, 23.995], [-7.93, -25.147, 23.995], [-5.91, -23.218, 23.995], [-3.889, -21.29, 23.995], [-9.95, -19.361, 23.995], [-3.889, -25.147, 23.995], [-9.95, -23.218, 23.995], [-9.95, -13.576, 25.99], [-7.93, -11.647, 25.99], [-9.95, -17.433, 25.99], [-7.93, -15.504, 25.99], [-5.91, -13.576, 25.99], [-3.889, -11.647, 25.99], [-9.95, -21.29, 25.99], [-7.93, -19.361, 25.99], [-5.91, -17.433, 25.99], [-3.889, -15.504, 25.99], [-9.95, -25.147, 25.99], [-7.93, -23.218, 25.99], [-5.91, -21.29, 25.99], [-3.889, -19.361, 25.99], [-5.91, -25.147, 25.99], [-3.889, -23.218, 25.99]]}, "structure_relaxed_by_DFT": {"cell_angstrom": [[-8.081, 0.0, 0.0], [0.0, -15.428, 0.0], [0.0, 0.0, 31.49]], "elements": ["O", "O", "O", "Al", "Al", "Al", "O", "O", "O", "O", "O", "O", "Al", "Al", "Al", "Al", "Al", "Al", "O", "O", "O", "O", "O", "O", "Al", "Al", "Al", "O", "O", "O", "Li", "Li", "Li", "O", "O", "O", "Li", "Li", "Li", "Li", "Li", "Li", "O", "O", "O", "Li", "Li", "Li", "O", "O", "O", "Al", "Al", "Al", "O", "O", "O", "O", "O", "O", "Al", "Al", "Al", "Al", "Al", "Al", "O", "O", "O", "O", "O", "O", "Al", "Al", "Al", "O", "O", "O", "Li", "Li", "Li", "O", "O", "O", "Li", "Li", "Li", "Li", "Li", "Li", "O", "O", "O", "Li", "Li", "Li", "O", "O", "O", "Al", "Al", "Al", "O", "O", "O", "O", "O", "O", "Al", "Al", "Al", "Al", "Al", "Al", "O", "O", "O", "O", "O", "O", "Al", "Al", "Al", "O", "O", "O", "Li", "Li", "Li", "O", "O", "O", "Li", "Li", "Li", "Li", "Li", "Li", "O", "O", "O", "Li", "Li", "Li", "Al", "Al", "Al", "Al", "Al", "Al", "Al", "Al", "Al", "Al", "Al", "Al", "Al", "Al", "Al", "Al", "Al", "Al", "Al", "Al", "Al", "Al", "Al", "Al", "Al", "Al", "Al", "Al", "Al", "Al", "Al", "Al", "Al", "Al", "Al", "Al", "Al", "Al", "Al", "Al", "Al", "Al", "Al", "Al", "Al", "Al", "Al", "Al", "Al", "Al", "Al", "Al", "Al", "Al", "Al", "Al", "Al", "Al", "Al", "Al", "Al", "Al", "Al", "Al"], "positions_angstrom": [[-4.962, -8.987, 5.5], [-4.962, -3.844, 5.5], [-4.962, -14.129, 5.5], [-6.441, -9.545, 6.029], [-6.441, -4.403, 6.029], [-6.441, -14.688, 6.029], [-7.016, -5.974, 5.919], [-7.016, -0.831, 5.919], [-7.016, -11.116, 5.919], [-2.26, -9.389, 6.5], [-2.26, -4.246, 6.5], [-2.26, -14.532, 6.5], [-2.227, -5.906, 6.811], [-2.227, -0.763, 6.811], [-2.227, -11.049, 6.811], [-3.824, -8.58, 6.714], [-3.824, -3.437, 6.714], [-3.824, -13.723, 6.714], [-3.62, -6.849, 6.876], [-3.62, -1.706, 6.876], [-3.62, -11.992, 6.876], [-7.287, -8.594, 7.191], [-7.287, -3.451, 7.191], [-7.287, -13.737, 7.191], [-7.358, -6.844, 7.348], [-7.358, -1.701, 7.348], [-7.358, -11.986, 7.348], [-0.974, -6.59, 7.739], [-0.974, -1.447, 7.739], [-0.974, -11.732, 7.739], [-1.046, -8.687, 7.747], [-1.046, -3.544, 7.747], [-1.046, -13.83, 7.747], [-4.386, -9.198, 8.312], [-4.386, -4.056, 8.312], [-4.386, -14.341, 8.312], [-4.598, -6.108, 8.351], [-4.598, -0.965, 8.351], [-4.598, -11.25, 8.351], [-6.155, -8.644, 8.861], [-6.155, -3.502, 8.861], [-6.155, -13.787, 8.861], [-6.369, -6.605, 8.8], [-6.369, -1.463, 8.8], [-6.369, -11.748, 8.8], [-1.721, -6.755, 9.482], [-1.721, -1.612, 9.482], [-1.721, -11.898, 9.482], [-1.756, -8.794, 9.534], [-1.756, -3.651, 9.534], [-1.756, -13.937, 9.534], [-3.392, -9.374, 9.764], [-3.392, -4.231, 9.764], [-3.392, -14.517, 9.764], [-3.394, -5.992, 9.971], [-3.394, -0.849, 9.971], [-3.394, -11.135, 9.971], [-7.113, -9.42, 10.343], [-7.113, -4.277, 10.343], [-7.113, -14.562, 10.343], [-6.919, -6.032, 10.374], [-6.919, -0.89, 10.374], [-6.919, -11.175, 10.374], [-0.527, -8.615, 10.778], [-0.527, -3.472, 10.778], [-0.527, -13.757, 10.778], [-0.321, -6.861, 10.824], [-0.321, -1.718, 10.824], [-0.321, -12.004, 10.824], [-4.084, -8.567, 11.161], [-4.084, -3.424, 11.161], [-4.084, -13.71, 11.161], [-4.077, -6.813, 11.372], [-4.077, -1.671, 11.372], [-4.077, -11.956, 11.372], [-5.704, -6.218, 11.641], [-5.702, -1.071, 11.639], [-5.7, -11.354, 11.635], [-5.724, -9.323, 11.834], [-5.727, -4.182, 11.807], [-5.731, -14.468, 11.809], [-1.075, -9.166, 12.362], [-1.066, -4.059, 12.355], [-1.082, -14.356, 12.347], [-1.236, -6.123, 12.384], [-1.241, -0.974, 12.376], [-1.246, -11.227, 12.35], [-2.893, -8.667, 12.787], [-2.877, -3.537, 12.777], [-2.894, -13.829, 12.793], [-3.057, -6.641, 12.796], [-3.053, -1.495, 12.795], [-3.046, -11.775, 12.786], [-6.466, -6.761, 13.342], [-6.472, -1.611, 13.332], [-6.492, -11.912, 13.289], [-6.491, -8.778, 13.512], [-6.496, -3.624, 13.458], [-6.525, -13.906, 13.449], [-0.037, -9.353, 13.78], [-0.023, -4.231, 13.772], [-0.049, -14.52, 13.772], [-0.016, -5.985, 14.024], [-0.018, -0.842, 14.035], [-0.048, -11.122, 13.944], [-3.791, -9.415, 14.31], [-3.774, -4.278, 14.293], [-3.82, -14.574, 14.322], [-3.606, -6.052, 14.363], [-3.6, -0.914, 14.367], [-3.609, -11.188, 14.346], [-5.284, -8.617, 14.814], [-5.286, -3.491, 14.749], [-5.333, -13.775, 14.762], [-5.095, -6.857, 14.82], [-5.086, -1.729, 14.813], [-5.097, -12.014, 14.764], [-0.676, -8.539, 15.245], [-0.686, -3.423, 15.215], [-0.745, -13.708, 15.201], [-0.738, -6.757, 15.448], [-0.74, -1.658, 15.434], [-0.769, -11.932, 15.337], [-2.365, -6.184, 15.578], [-2.354, -1.041, 15.584], [-2.37, -11.318, 15.564], [-2.363, -9.374, 15.654], [-2.336, -4.256, 15.633], [-2.422, -14.517, 15.692], [-5.803, -9.277, 16.332], [-5.812, -4.155, 16.251], [-5.964, -14.403, 16.242], [-6.006, -6.022, 16.272], [-5.992, -0.856, 16.243], [-6.037, -11.113, 16.079], [-5.212, -9.23, 18.012], [-4.804, -3.758, 17.635], [-5.558, -13.729, 17.821], [-7.895, -6.2, 16.867], [-7.842, -1.236, 16.863], [-7.826, -11.38, 16.665], [-7.607, -4.114, 16.655], [-7.762, -14.59, 16.626], [-7.639, -9.294, 16.655], [-7.921, -13.823, 19.831], [-7.925, -11.657, 18.369], [-7.925, -16.943, 18.619], [-5.821, -15.705, 19.877], [-3.823, -13.637, 19.92], [-10.002, -11.658, 19.96], [-8.119, -21.573, 18.622], [-6.377, -19.439, 19.817], [-3.88, -17.73, 19.848], [-10.021, -15.68, 19.836], [-7.872, -24.98, 19.932], [-6.037, -22.804, 19.932], [-3.839, -21.0, 19.801], [-9.448, -19.225, 19.642], [-5.789, -27.104, 19.948], [-9.946, -23.088, 19.908], [-9.904, -13.624, 21.882], [-7.908, -11.648, 21.842], [-9.955, -17.474, 21.87], [-7.921, -15.601, 21.86], [-5.915, -13.625, 21.878], [-3.873, -11.652, 21.905], [-9.959, -21.224, 21.869], [-7.959, -19.35, 21.958], [-5.911, -17.487, 21.891], [-3.878, -15.542, 21.893], [-9.967, -25.124, 21.855], [-7.941, -23.132, 21.926], [-5.896, -21.22, 21.98], [-3.892, -19.359, 21.969], [-5.864, -25.106, 21.849], [-3.893, -23.188, 21.793], [-7.93, -13.579, 23.926], [-5.91, -11.651, 23.926], [-7.93, -17.436, 23.926], [-5.91, -15.508, 23.926], [-3.89, -13.579, 23.926], [-9.95, -11.651, 23.926], [-7.93, -21.294, 23.926], [-5.91, -19.365, 23.926], [-3.89, -17.436, 23.926], [-9.95, -15.508, 23.926], [-7.93, -25.15, 23.926], [-5.91, -23.222, 23.926], [-3.89, -21.294, 23.926], [-9.95, -19.365, 23.926], [-3.89, -25.15, 23.926], [-9.95, -23.222, 23.926], [-9.95, -13.579, 25.921], [-7.93, -11.651, 25.921], [-9.95, -17.436, 25.921], [-7.93, -15.508, 25.921], [-5.91, -13.579, 25.921], [-3.89, -11.651, 25.921], [-9.95, -21.294, 25.921], [-7.93, -19.365, 25.921], [-5.91, -17.436, 25.921], [-3.89, -15.508, 25.921], [-9.95, -25.15, 25.921], [-7.93, -23.222, 25.921], [-5.91, -21.294, 25.921], [-3.89, -19.365, 25.921], [-5.91, -25.15, 25.921], [-3.89, -23.222, 25.921]]}, "notes_on_the_results": {"warnings": ["The first layer's atoms have moved sideways against one another by 0.9 Å in rms, so that layer has turned or rearranged under the rest of the film, and the results are for that structure. In PET-MAD this placing takes 0.66 J/m² to part, against a median of 0.61 for all 16.", "The first layer has been pulled out of shape. For 1 of its 16 Al, the nearest atom of the film's other layers is 3.66 Å away, against 2.77 Å as it was laid. Parting the film just behind that layer wasn't calculated.", "The ceramic's top, from which the height is taken, is at its highest Li, and 0.75 Å above the bare face's. Of the atoms in its outer 1 Å, 7 of 7 Li have risen by 0.10 to 0.75 Å and 2 of 6 O have risen by 0.17 Å. The rest have kept their heights within 0.1 Å.", "Relaxed from where they part, the two sides would give 0.96 J/m². The work to part is less, since a side lies lower when it's relaxed as it was first made.", "In every placing that PET-MAD tried, some atom left its layer, so this interface is not abrupt."]}, "run_times": ["search of a film's placings with PET-MAD (208 atoms): 490 s on 16 vCPUs (AMD EPYC).", "r²SCAN+rVV10 relaxation of a slab, 6 runs (64 to 208 atoms): 35 to 1,016 s each on 16 vCPUs (AMD EPYC).", "r²SCAN+rVV10 levels of a slab (208 atoms): 87 s on 16 vCPUs (AMD EPYC)."]}